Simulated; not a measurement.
{"formula": "Cu6GeMoS8", "space_group": "F-43m", "property": "band gap under pressure", "method": {"name": "r²SCAN, from cells of slightly less and more volume with the shape and atoms relaxed, at 0 K", "program": "dft", "known_error": "In our tests of r²SCAN on nine mostly stiff crystals without moments, the gap's dE/d ln V was on average 1.0 eV from the measured one and its dE/dP 7 meV per GPa, though a soft crystal's error per GPa can be many times that."}, "notes": ["The remaining notes are on the crystal's structure and ground state.", "r²SCAN puts Cu's and Ag's filled d levels too high, so such a compound's gap is typically 0.6 to 1.1 eV too narrow, and can close."], "caution": "Some of these results are doubtful; see the notes after them.", "structure": {"cell": {"a": 10.503}, "sites": [["Cu", "24f", 0.2492, 0, 0], ["Ge", "4c", 0.25, 0.25, 0.25], ["Mo", "4d", 0.75, 0.75, 0.75], ["S", "16e", 0.1264, 0.1264, 0.1264], ["S", "16e", 0.6263, 0.6263, 0.6263]], "relaxed_in": "r²SCAN", "starting_structure": "a calculated one, made by putting other elements into a structure from the Materials Project or the Crystallography Open Database and relaxing it with the learned potential PET-OMat"}, "values": {"gap_slope_with_pressure_meV_per_GPa": -1.7, "gap_slope_with_log_volume_eV": 0.15, "least_direct_gap_slope_with_log_volume_eV": null, "hydrostatic_bulk_modulus_GPa": 86.1}, "ground_state": {"method": "r²SCAN", "program": "dft", "energy_above_hull_meV_per_atom": 47, "band_gap_eV": 0.14, "magnetic_order": "none"}, "notes_on_the_results": {"notes": ["With 1% less and more volume (steps of 0.01 in ln V), and the shape and atoms relaxed, the pressure changes by +0.88 and −0.84 GPa, which is a bulk modulus of 86.1 GPa.", "The r²SCAN gap changes by −1 meV when squeezed and by +2 meV when stretched, so dE/d ln V is 0.15 eV and dE/dP is −1.7 meV per GPa.", "The least direct gap is given no slope, since the cell folds the bands of a smaller one.", "A slope of under 1 eV in the volume is within the method's error, so even its sign is unsure.", "The remaining notes are on the crystal's structure and ground state.", "The crystal lies 47 meV per atom above another structure of this formula, one built by analogy with a form of Cu₆GeWS₈, in space group P6_3mc."]}, "run_times": {"this_property": ["r²SCAN relaxation in a fixed cell, 3 runs (16 atoms, 5×5×5 k-mesh): from 11 s to 12 s (both of those: 3 steps) on 16 vCPUs (AMD EPYC), summing to 35 s.", "r²SCAN single point with band energies, 3 runs (16 atoms, 5×5×5 k-mesh, bands at 35 k-points): 28 to 35 s each on 4 vCPUs (Intel Xeon), summing to 95 s.", "Together these used 16 vCPU-minutes."]}}